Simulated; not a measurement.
{"formula": "C2H8CoMoN2O4", "space_group": "P2_1/c", "property": "relaxed structure and formation energy", "method": {"name": "r²SCAN+rVV10", "program": "dft", "known_error": "On molecular and organic crystals with hydrogen in our tests, none with a Hubbard U, it put 14 formation energies 0.1 eV per atom below their measured enthalpies, and made volumes 5% too small, on average. Its competing phases and elements may have used any of our builds. Put on one zero, their energies agreed within 0.13 meV per atom in nine of ten, but about one magnetic run in fifty ended in another state."}, "notes": ["The hull is built from a list of measured and predicted phases of these elements, in the same method. Most of those were relaxed by a learned potential and then loosely by DFT, which in a few left the potential's cell as it was.", "In our tests the cohesive energies of 22 transition metals missed by 0.4 eV per atom on average, and a compound carries its elements' errors in proportion.", "The formation energy leaves out zero-point energy, which matters with so much hydrogen, and in our tests those of compounds rich in N–H bonds lay 0.06 to 0.19 eV per atom below their measured enthalpies.", "An organic compound can lie far above the hull and still keep, since its bonds change only over high barriers.", "The groups are judged by their atoms' distances, and leave out bonds to metals.", "A label such as N1 counts that element's sites, in the structure's order.", "Our list of phases has no other structure of this formula, so none was compared.", "Without a U, the gap in r²SCAN+rVV10 of a compound with moments on an open d shell can be several times too narrow.", "r²SCAN+rVV10 can choose the wrong magnetic order, or give one to a crystal that really has none."], "caution": "Some of these results are doubtful; see the notes after them.", "structure": {"cell": {"a": 10.19, "b": 9.518, "c": 7.089, "beta": 106.93}, "sites": [["N", "4e", 0.1638, 0.049, 0.2604], ["N", "4e", 0.3282, 0.691, 0.8045], ["H", "4e", -0.0059, 0.5946, 0.6788], ["H", "4e", 0.1073, 0.5931, 0.5283], ["H", "4e", 0.1293, 0.1308, 0.1667], ["H", "4e", 0.1391, 0.6943, 0.2507], ["H", "4e", 0.1415, 0.0731, 0.3884], ["H", "4e", 0.1794, 0.6897, 0.9538], ["H", "4e", 0.3452, 0.7388, 0.6859], ["H", "4e", 0.3942, 0.7382, 0.924], ["Co", "4e", 0.377, 0.025, 0.3127], ["Mo", "4e", 0.3413, 0.1026, 0.7923], ["C", "4e", 0.1012, 0.5856, 0.679], ["C", "4e", 0.184, 0.703, 0.8028], ["O", "4e", 0.1693, 0.1337, 0.6689], ["O", "4e", 0.3548, 0.0093, 0.0143], ["O", "4e", 0.4115, 0.0064, 0.624], ["O", "4e", 0.424, 0.2324, 0.346]], "relaxed_in": "r²SCAN+rVV10", "before_relaxation": {"source": "a measured one from the Crystallography Open Database", "space_group": "P2_1/c", "cell": {"a": 10.396, "b": 9.713, "c": 7.123, "beta": 105.24}, "sites": [["N", "4e", 0.1685, 0.053, 0.2656], ["N", "4e", 0.3273, 0.6844, 0.8113], ["H", "4e", 0.0158, 0.5817, 0.7003], ["H", "4e", 0.1066, 0.5911, 0.5582], ["H", "4e", 0.1461, 0.1232, 0.1812], ["H", "4e", 0.1499, 0.7238, 0.2692], ["H", "4e", 0.1591, 0.0827, 0.379], ["H", "4e", 0.1866, 0.6786, 0.9447], ["H", "4e", 0.3388, 0.7254, 0.7029], ["H", "4e", 0.3796, 0.7283, 0.9154], ["Co", "4e", 0.3789, 0.0279, 0.3157], ["Mo", "4e", 0.3441, 0.1043, 0.7961], ["C", "4e", 0.1064, 0.5794, 0.6919], ["C", "4e", 0.1865, 0.6933, 0.8148], ["O", "4e", 0.1778, 0.1321, 0.6793], ["O", "4e", 0.3554, 0.0135, 0.0138], ["O", "4e", 0.4148, 0.0103, 0.6294], ["O", "4e", 0.4232, 0.2347, 0.3482]]}}, "values": {"formation_energy_eV_per_atom": -0.785, "energy_above_hull_meV_per_atom": 78, "cohesive_energy_eV_per_atom": 4.46, "band_gap_eV": 1.53, "gap_is_direct": true, "least_direct_gap_eV": 1.53, "density_g_per_cm3": 2.82, "volume_Å3_per_atom": 9.14, "magnetic_order": "ferromagnetic", "kind_of_order_is_decided_in_this_method": false, "net_moment_μB_per_formula_unit": 3.0, "covalent_groups_of_non_metals_per_formula_unit": {"C2H8N2": 1}, "dimensions_of_bonding": 2, "is_polar": false, "nearest_neighbours_Å": {"N–H": 1.01, "H–C": 1.09, "Mo–O": 1.74, "Co–O": 2.03}, "neighbours": {"N1 and N2": "2 H at 1.01 to 1.02 Å (105 to 106° apart), 1 C at 1.47 Å and 1 Co at 2.11 Å (C–N–Co 106 to 108°)", "H1, H2, H4 and H6": "1 C at 1.09 to 1.10 Å", "H3 and H7": "1 N at 1.01 to 1.02 Å, facing 1 O at 2.28 to 2.44 Å (N–H···O 122 to 136°)", "H5 and H8": "1 N at 1.02 Å, facing 1 O at 2.01 to 2.08 Å (N–H···O 149 to 160°)", "Co": "4 O at 2.03 to 2.14 Å and 2 N at 2.11 Å [CoO₄N₂ octahedron, angles 83 to 98°]", "Mo": "4 O at 1.74 to 1.81 Å [MoO₄ tetrahedron, angles 107 to 113°]", "C1 and C2": "2 H at 1.09 to 1.10 Å (107 to 110° apart), 1 N at 1.47 Å and 1 C at 1.52 Å (N–C–C 108 to 110°)", "O1": "1 Mo at 1.74 Å", "O2 and O4": "1 Mo at 1.77 to 1.78 Å and 1 Co at 2.03 to 2.07 Å (Mo–O–Co 139 to 146°)", "O3": "1 Mo at 1.81 Å and 2 Co at 2.09 and 2.14 Å"}, "shortest_distances_of_other_pairs_Å": {"Co–Co": 3.11, "Co–Mo": 3.39}, "lowest_mixture_of_other_formulas": [{"formula": "(NH4)2MoO4", "space_group": "P2_1/c", "share_of_atoms": 0.833, "formation_energy_eV_per_atom": -1.036, "structure_is_from": "the Materials Project"}, {"formula": "C", "share_of_atoms": 0.111}, {"formula": "Co", "share_of_atoms": 0.056}], "energy_above_that_mixture_meV_per_atom": 78}, "measured": ["Measured at an unlisted temperature: a = 10.396 Å, b = 9.713 Å, c = 7.123 Å and β = 105.24° (Lin, Acta Crystallographica C, 2002; COD 2012663). The relaxed volume is 5.2% smaller. In the measured cell, the relaxed fractional coordinates put every atom but H within 0.13 Å of its measured place, and every H within 0.33 Å. A measured place of H is often rough, above all where it was found with X-rays, which hardly see H and put it too near the atom that it is bonded to.", "Measured: volume 9.64 Å³/atom (293 K, diffraction)."], "notes_on_the_results": {"notes": ["DFT reaches this structure both by itself and after a learned potential has taken the relaxation's first steps. No distortion of lower symmetry was looked for, except any that an order of spins or orbitals brings, so the crystal may be unstable against one.", "Another state ties with parallel spins, which are shown by convention.", "Its volume ends 5% smaller than in the measured structure from which it began. The calculation leaves out thermal and zero-point expansion.", "Through its 2 N and 4 O, Co shares an edge with 1 Co, and corners with 4 Mo. Through its 4 O, Mo shares corners with 4 Co. That count leaves out C.", "The strongest bonds, judged by their lengths, form layers, and the shortest contact between those is H–O at 2.26 Å. Between atoms other than H it is C–C at 3.21 Å.", "The formation energy is relative to N₂ molecules, H₂ molecules, ferromagnetic fcc Co (lower in r²SCAN+rVV10 than its usual form), bcc Mo, graphite and O₂ molecules.", "The relaxed crystal is itself among the listed phases, and the Materials Project or the COD lists a sample in its space group.", "The magnetic order is undecided, since the lowest states are too close to rank with confidence.", "The gap depends on the order: in r²SCAN+rVV10 and on the same k-points, another state, with opposed spins and no net moment, has a gap that is 0.11 eV wider.", "The band gap is direct, at Γ. Both edges of the gap belong to the minority spin."]}, "run_times": {"relaxation_and_ground_state": ["The learned potential PET-OMat, first guess at the structure, which DFT may not use (72 atoms): 39 s on 4 vCPUs (AMD EPYC).", "r²SCAN+rVV10 single point, 20 runs: from 9 s (72 atoms, 12 k-points, light settings) to 64 s (144 atoms, 6 k-points, spin-polarised, light settings) on 16 vCPUs (AMD EPYC), summing to 9.7 min.", "r²SCAN+rVV10 relaxation, 10 runs: from 38 s (72 atoms, 20 k-points, spin-polarised, 2 steps) to 3.5 min (72 atoms, 72 k-points, spin-polarised, 4 steps) on 16 vCPUs (AMD EPYC), summing to 15 min.", "r²SCAN+rVV10 single point with band energies, 2 runs (72 atoms, 72 k-points, spin-polarised): 84 s (bands at 24 k-points) and 2.0 min (bands at 70 k-points) on 16 vCPUs (AMD EPYC).", "Together these used 7.5 vCPU-hours."]}}